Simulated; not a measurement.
{"formula": "Ba6MgCu2", "space_group": "Immm", "property": "orbital make-up of the electronic states", "method": {"name": "r²SCAN, with Löwdin's projections of the states", "program": "our DFT code", "known_error": "In our tests on 61 crystals, our DFT code and VASP agreed within 0.05 eV on a centre and 1 point on a share nine times in ten, but another choice of orbitals often changes a share by 10 to 60% of itself, and typically moves a centre by 0.1 eV, or by 0.3 for an early metal's d and 0.7 for a metal's p."}, "notes": ["Our DFT code projects the states on free atoms' orbitals, made orthogonal by Löwdin's method, and our own script averages over energy, so counts and shares are approximate.", "A shell's centre is the mean energy of the middle 80% of its filled states, over all its element's atoms, and its marks are the means around their 10% and 90% points. Its count includes its share of the bonds, so a formally empty shell has one too.", "Energies are from the Fermi level, and states are counted down to −12 eV, or −17 for Ba 5p. A shell may have gaps between its marks, so its centre is a mean and needn't be a level. Weight in a distant band can pull a mark far out, and the centre too.", "Densities of states are of both spins, and are converged to about 5%, except beside narrow peaks and in dips. Those at the Fermi level are averaged over about 0.1 eV, so beside a steep edge they take in its tail.", "The rest of the states lies in shells that aren't named, such as most elements' outer s, or in no orbital, as between the atoms. Most metals' empty p shells aren't projected on, so their neighbours' counts and shares take in part of that weight.", "The empty d shell of Ba is projected on for the shares, and not for the counts.", "The d shell of Ba is wide enough to take in part of the neighbours' states, so its weight at the Fermi level can be too high.", "These states are calculated without spin–orbit coupling, which would split Ba 5p.", "The remaining notes are on the crystal's structure and ground state.", "r²SCAN can give a metal moments that are too large, or that the real one lacks, and can choose the wrong order."], "values": {"filled_shells": {"Ba 5p": {"electrons_per_atom": 6.0, "centre_eV": -14.46, "lower_mark_eV": -14.7, "upper_mark_eV": -14.3}, "Cu 3d": {"electrons_per_atom": 9.9, "centre_eV": -2.7, "lower_mark_eV": -3.1, "upper_mark_eV": -2.5}}, "states_at_the_fermi_level_per_eV_per_atom": 0.69, "mean_states_per_eV_per_atom_in_ranges_from_the_fermi_level": {"−1.5 to 0 eV": 0.73, "−0.3 to 0 eV": 1.02, "0 to 0.3 eV": 0.87, "0 to 1.5 eV": 1.3}, "shares_at_the_fermi_level_percent": {"Ba 5d": 75, "Cu 3d": 1, "the rest": 24}, "states_at_the_fermi_level_per_eV_per_atom_of_its_element": {"Ba 5d": 0.78, "Cu 3d": 0.035}}, "structure": {"cell": {"a": 11.007, "b": 11.805, "c": 12.123}, "sites": [["Ba", "8l", 0, 0.1858, 0.239], ["Ba", "8m", 0.3211, 0, 0.3328], ["Ba", "8n", 0.2856, 0.1741, 0], ["Mg", "2a", 0, 0, 0], ["Mg", "2c", 0.5, 0.5, 0], ["Cu", "4g", 0, 0.3253, 0], ["Cu", "4j", 0.5, 0, 0.1013]], "relaxed_in": "r²SCAN", "starting_structure": "a calculated one from the Alexandria database"}, "ground_state": {"method": "r²SCAN", "program": "our DFT code", "energy_above_hull_meV_per_atom": 52, "magnetic_order": "ferromagnetic", "kind_of_order_is_decided_in_this_method": false}, "notes_on_the_results": {"notes": ["Within 1.5 eV of the Fermi level the density of states, per eV and atom and averaged over about 0.1 eV, is highest (1.67) at +1.35 eV. Within 1.5 eV of the Fermi level it is lowest (0.24) at the lower end of that range."]}, "run_times": {"this_property": ["Our DFT code, r²SCAN single point with density of states, 2 runs (18 atoms, 5×5×5 k-mesh, 8×8×8 k-mesh for the density of states, spin-polarised): 26 to 37 min each on 16 vCPUs.", "Of these, the runs added for the analysis of the shells (methods run: r²SCAN) used 6.8 vCPU-hours.", "Of these, the runs added for the analysis of the Fermi level (methods run: r²SCAN) used 9.9 vCPU-hours.", "A calculation may also rest on runs that weren't added for it."]}}